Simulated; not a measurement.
{"formula": "Cd3TeS2", "space_group": "Fdd2", "property": "Bader charges", "method": {"name": "r²SCAN+rVV10, with Bader's analysis of the density", "program": "our DFT code", "known_error": "In our tests on over 100 crystals, our DFT code's and VASP's mean charges of an element differed by 0.01 e in the median, and by about 0.3 e at most, in perchlorates, where our DFT code's match a calculation with all the electrons."}, "notes": ["Sites are numbered by element in the order of the structure's list, and are given only where an element's atoms differ by 0.05 e or more.", "A Bader charge is not an oxidation state: in a salt it's usually smaller, and in an alloy it also counts how the atoms share the space.", "Our own script averages the atoms' charges, and gives any maximum of the density on a bond between two like atoms of a non-metal or metalloid to those atoms.", "The values leave out spin–orbit coupling.", "The remaining notes are on the crystal's structure and ground state.", "Without spin–orbit coupling, a narrow gap in r²SCAN+rVV10 of a compound of Sb, Te, Hg or Tl can be too wide as well as too narrow."], "structure": {"cell": {"a": 8.579, "b": 25.74, "c": 12.114}, "sites": [["Cd", "16b", 0.0005, 0.2406, 0], ["Cd", "16b", 0.0184, 0.4186, 0.5164], ["Cd", "16b", 0.0182, 0.0783, 0.511], ["Te", "16b", 0.0017, 0.3295, 0.1331], ["S", "8a", 0, 0, 0.1355], ["S", "8a", 0, 0, 0.6361], ["S", "16b", 0.0006, 0.164, 0.1334]], "relaxed_in": "r²SCAN+rVV10", "starting_structure": "a calculated one from the Alexandria database"}, "values": {"mean_charges_e": {"Cd": 0.83, "Te": -0.63, "S": -0.93}, "charges_of_unlike_sites_e": {"Cd1": 0.86, "Cd2": 0.86, "Cd3": 0.76}, "mean_basin_volumes_Å3": {"Cd": 21.7, "Te": 42.1, "S": 29.9}}, "ground_state": {"method": "r²SCAN+rVV10", "program": "our DFT code", "energy_above_hull_meV_per_atom": 23, "magnetic_order": "none"}, "run_times": {"this_property": ["Our DFT code, r²SCAN+rVV10 single point with Bader charges (24 atoms, 75 k-points): 34 s on 16 vCPUs (AMD EPYC)."]}}